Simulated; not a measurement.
{"formula": "LaGa2AlS6", "space_group": "C2/c", "property": "effective masses", "method": {"name": "r²SCAN without spin–orbit coupling or phonons, as the bare bands' conductivity masses, averaged over each edge's carriers at 300 K", "program": "The DFT code and BoltzTraP2 26.3.1", "known_error": "In our tests against HSE06 with spin–orbit coupling, r²SCAN's mean masses were 8% off for the electrons of 12 semiconductors and 13% off for the holes of nine, which were mostly too light."}, "notes": ["A carrier's mass is the harmonic mean over directions.", "The distance to the next band is the least at one k-point, among the states within 0.1 eV of the edge.", "Coordinates of k are in the reciprocal axes of the conventional cell.", "The remaining notes are on the crystal's structure and ground state.", "The gap in r²SCAN is typically 20 to 30% too narrow, by our tests."], "structure": {"cell": {"a": 12.976, "b": 10.969, "c": 7.282, "beta": 114.81}, "sites": [["La", "4e", 0, 0.1698, 0.25], ["Ga", "8f", 0.1912, 0.4409, 0.1844], ["Al", "4e", 0, 0.814, 0.25], ["S", "8f", 0.1116, 0.0611, 0.6597], ["S", "8f", 0.1291, 0.2556, 0.0415], ["S", "8f", 0.1447, 0.4073, 0.4532]], "relaxed_in": "r²SCAN", "starting_structure": "a calculated one from the Alexandria database"}, "values": {"electron_mass_mₑ": 0.98, "electron_masses_by_direction_mₑ": {"at 2° from the normal to the bc plane": 0.56, "along b": 1.5, "at 2° from c": 1.6}, "electron_density_of_states_mass_mₑ": 1.6, "effective_density_of_conduction_states_at_300_K_per_cm3": 5.2e+19, "conduction_bottom_at": "near k = (0.46, 0, −0.26)", "distance_to_the_next_conduction_band_eV": 0.05, "hole_mass_mₑ": 1.2, "hole_masses_by_direction_mₑ": {"at 9° from the normal to the bc plane": 0.63, "along b": 1.5, "at 9° from c": 2.9}, "hole_density_of_states_mass_mₑ": 1.9, "effective_density_of_valence_states_at_300_K_per_cm3": 6.4e+19, "valence_top_at": "Γ", "distance_to_the_next_valence_band_eV": 0.19}, "ground_state": {"method": "r²SCAN", "program": "dft", "energy_above_hull_meV_per_atom": 93, "magnetic_order": "none"}, "run_times": {"this_property": ["r²SCAN single point with band energies, 6 runs (20 atoms, 24 k-points): from 13 s (bands at 39 k-points) to 36 s (bands at 320 k-points) on 16 vCPUs (AMD EPYC), summing to 2.3 min.", "r²SCAN single point with band energies (20 atoms, 24 k-points, bands at 1 k-point): 12 s on 4 vCPUs (AMD EPYC).", "BoltzTraP2, band interpolation and Boltzmann transport (20 atoms, 7 bands, 679 irreducible k-points): 14 s on 4 vCPUs (AMD EPYC).", "Together these used 38 vCPU-minutes."]}}